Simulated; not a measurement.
{"formula": "Y4HfIn5", "space_group": "P4/mmm", "property": "magnetic moments under pressure", "method": {"name": "r²SCAN, from cells of slightly less and more volume with the shape and atoms relaxed, at 0 K", "program": "dft", "known_error": "In our tests of r²SCAN on three strongly magnetic metals, the net moment's fall with pressure was within 12% of the measured one in two of them, but three times too small in YFe₂, and in 29 crystals whose d ln m/d ln V was 1 or more, another meta-GGA found no magnetic order in half, and typically differed by a factor of two in the rest."}, "notes": ["The values leave out spin–orbit coupling.", "The remaining notes are on the crystal's structure and ground state.", "r²SCAN can give a metal moments that are too large, or that the real one lacks, and can choose the wrong order."], "caution": "Some of these results are doubtful; see the notes after them.", "values": {"log_moment_slope_with_log_volume": 1.22, "hydrostatic_bulk_modulus_GPa": 66.5}, "structure": {"cell": {"a": 3.769, "c": 17.936}, "sites": [["Y", "2g", 0, 0, 0.188], ["Y", "2g", 0, 0, 0.3958], ["Hf", "1a", 0, 0, 0], ["In", "1d", 0.5, 0.5, 0.5], ["In", "2h", 0.5, 0.5, 0.0857], ["In", "2h", 0.5, 0.5, 0.2925]], "relaxed_in": "r²SCAN", "starting_structure": "a calculated one from the Alexandria database"}, "ground_state": {"method": "r²SCAN", "program": "dft", "energy_above_hull_meV_per_atom": 77, "magnetic_order": "antiferromagnetic", "kind_of_order_is_decided_in_this_method": false}, "notes_on_the_results": {"notes": ["With 2% less and more volume (steps of 0.02 in ln V), and the shape and atoms relaxed, in the same magnetic order, the pressure changes by +1.39 and −1.27 GPa, which is a bulk modulus of 66.5 GPa. Each 1% of volume changes a by 0.33% and c by 0.34%.", "The integral of the spin density's size, which is 0.11 μB per atom, changes by −2.68% when squeezed and by +2.18% when stretched, so d ln m/d ln V is 1.22.", "In this method a strain lowers the structure's energy, so it is mechanically unstable, and these results are for it with its symmetry kept.", "The remaining notes are on the crystal's structure and ground state.", "Started from a learned potential's guess instead, DFT relaxes the crystal into another form, with space group P4/mmm and 25.13 Å³ per atom, which is 24 meV per atom lower, and which the energy above the hull doesn't count.", "The magnetic order is undecided, since the lowest states are too close to rank with confidence."]}, "run_times": {"this_property": ["r²SCAN relaxation in a fixed cell, 5 runs (20 atoms, 196 k-points, spin-polarised): from 54 s (1 step) to 2.2 min (4 steps) on 16 vCPUs (Intel Xeon), summing to 8.0 min."]}}